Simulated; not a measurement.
{"formula": "Hg4Te3S", "space_group": "P-4m2", "property": "shifts of the vibrations at Γ with pressure", "method": {"name": "harmonic modes at Γ, from force constants by displacements in r²SCAN+rVV10, in cells with 2% less and more volume, with the shape and atoms relaxed", "program": "The DFT code, with our own scripts for the modes and their slopes", "known_error": "In our only test on a metal, Sb, the slope was nearly twice the measured one, while in 14 insulators without moments, half of 62 measured slopes, all under 10 cm⁻¹ per GPa, were met within 0.4."}, "notes": ["A Grüneisen parameter is −d ln ν/d ln V, and a slope is that times the frequency over the bulk modulus, both at zero pressure and 0 K.", "Under 50 cm⁻¹ neither a Grüneisen parameter nor a slope counts as a value, since a small error in the forces can change them much.", "In our tests, two codes' Grüneisen parameters differed by up to 0.15 for lines above 170 cm⁻¹, and mostly by up to 0.4 for those from 90 to 150, and none under 90 was compared. For a line near 90 cm⁻¹ that pressure softens fast, they were −5.9 and −4.4.", "In our tests on 20 non-magnetic metals in r²SCAN, 1.5 times the k-points along each axis changed the highest line's Grüneisen parameter by 3% or less in 18, and by 10 and 14% in the other two.", "The k-points can move a metal's low modes far: in our tests a denser mesh raised one by half in one metal, and made a large imaginary one real in another.", "The values leave out spin–orbit coupling."], "caution": "Some of these results are doubtful; see the notes after them.", "values": {"highest_mode_slope_cm-1_per_GPa": 6.3, "highest_mode_gruneisen_parameter": 1.38, "least_gruneisen_parameter_of_modes_from_50_cm-1": 1.3, "modes": [{"frequency_cm-1": 3, "symmetry": "E", "allowed_in": "Raman and infrared", "gruneisen_parameter": null, "slope_cm-1_per_GPa": null, "kinetic_energy_and_motion": "Hg 81%, Te 19%"}, {"frequency_cm-1": 16, "symmetry": "E", "allowed_in": "Raman and infrared", "gruneisen_parameter": null, "slope_cm-1_per_GPa": null, "kinetic_energy_and_motion": "Hg 78%, Te 22%"}, {"frequency_cm-1": 27, "symmetry": "E", "allowed_in": "Raman and infrared", "gruneisen_parameter": null, "slope_cm-1_per_GPa": null, "kinetic_energy_and_motion": "Hg 82%"}, {"frequency_cm-1": 61, "symmetry": "A1", "allowed_in": "Raman", "gruneisen_parameter": 1.4, "slope_cm-1_per_GPa": 1.9, "kinetic_energy_and_motion": "Hg 74%, Te 26%"}, {"frequency_cm-1": 65, "symmetry": "B2", "allowed_in": "Raman and infrared", "gruneisen_parameter": 1.5, "slope_cm-1_per_GPa": 2.1, "kinetic_energy_and_motion": "Hg 83%"}, {"frequency_cm-1": 91, "symmetry": "A1", "allowed_in": "Raman", "gruneisen_parameter": 1.3, "slope_cm-1_per_GPa": 2.5, "kinetic_energy_and_motion": "Hg 99%"}, {"frequency_cm-1": 110, "symmetry": "E", "allowed_in": "Raman and infrared", "gruneisen_parameter": 2.4, "slope_cm-1_per_GPa": 5.6, "kinetic_energy_and_motion": "Te 61%, Hg 37%"}, {"frequency_cm-1": 112, "symmetry": "B2", "allowed_in": "Raman and infrared", "gruneisen_parameter": 2.3, "slope_cm-1_per_GPa": 5.5, "kinetic_energy_and_motion": "Te 62%, Hg 35%"}, {"frequency_cm-1": 125, "symmetry": "E", "allowed_in": "Raman and infrared", "gruneisen_parameter": 2.1, "slope_cm-1_per_GPa": 5.6, "kinetic_energy_and_motion": "Te 73%, Hg 27%"}, {"frequency_cm-1": 130, "symmetry": "E", "allowed_in": "Raman and infrared", "gruneisen_parameter": 2.1, "slope_cm-1_per_GPa": 5.7, "kinetic_energy_and_motion": "Te 75%, Hg 24%"}, {"frequency_cm-1": 134, "symmetry": "B2", "allowed_in": "Raman and infrared", "gruneisen_parameter": 1.6, "slope_cm-1_per_GPa": 4.7, "kinetic_energy_and_motion": "Te 88%"}, {"frequency_cm-1": 136, "symmetry": "A1", "allowed_in": "Raman", "gruneisen_parameter": 1.5, "slope_cm-1_per_GPa": 4.5, "kinetic_energy_and_motion": "Te 73%, Hg 27%"}, {"frequency_cm-1": 205, "symmetry": "E", "allowed_in": "Raman and infrared", "gruneisen_parameter": 2.5, "slope_cm-1_per_GPa": 10.9, "kinetic_energy_and_motion": "S 89%; stretches Hg–S"}, {"frequency_cm-1": 214, "symmetry": "B2", "allowed_in": "Raman and infrared", "gruneisen_parameter": 1.38, "slope_cm-1_per_GPa": 6.3, "kinetic_energy_and_motion": "S 92%; stretches Hg–S"}], "bulk_modulus_GPa": 47, "percent_change_of_axes_for_1_percent_of_volume": {"a": 0.31, "c": 0.38}}, "structure": {"cell": {"a": 4.521, "c": 12.639}, "sites": [["Hg", "2g", 0, 0.5, 0.1328], ["Hg", "2g", 0, 0.5, 0.6036], ["Te", "1a", 0, 0, 0], ["Te", "2f", 0.5, 0.5, 0.2648], ["S", "1d", 0, 0, 0.5]], "relaxed_in": "r²SCAN+rVV10", "starting_structure": "a calculated one, made by putting other elements into a structure from the Materials Project or the Crystallography Open Database and relaxing it with the learned potential PET-OMat"}, "ground_state": {"method": "r²SCAN+rVV10", "program": "dft", "energy_above_hull_meV_per_atom": 30, "magnetic_order": "none"}, "notes_on_the_results": {"notes": ["The line at 3 cm⁻¹ would turn imaginary within the range of volume, so its slope holds only close to the relaxed crystal.", "If it's really a metal, free electrons largely hide the infrared lines.", "The lowest frequency is too near zero to tell whether the crystal would distort, since for such a vibration a real one under 20 cm⁻¹ can't be told from an imaginary one.", "Its harmonic spectrum, by frozen waves, has a mode of 14i cm⁻¹ at M, so the crystal may distort at 0 K, and all of this is for the undistorted structure.", "The remaining notes are on the crystal's structure and ground state.", "The ground state's bands, in r²SCAN+rVV10, touch or overlap only slightly, and that functional can close a real gap."]}, "run_times": {"this_property": ["r²SCAN+rVV10 relaxation in a fixed cell, 5 runs (8 atoms, 384 k-points): from 11 s (1 step) to 20 s (3 steps) on 16 vCPUs (AMD EPYC), summing to 76 s.", "r²SCAN+rVV10 finite-difference Γ-point phonons with their ground state, 3 runs (8 atoms, 384 k-points): 4.9 to 5.4 min each on 16 vCPUs (AMD EPYC), summing to 16 min.", "Together these used 4.5 vCPU-hours."]}}